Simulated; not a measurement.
{"step": "Al(CH3)2F* → Al(CH3)F* + CH3*", "face": "D0₂₃-ZrAl₃(110)", "about": "Part of a network of reactions for the thermal atomic layer deposition of ZrAl3 on itself. The slab was cut from the crystal at rev-vdW-DF2's lattice (a = 4.007, c = 17.296 Å), and is 8.6 Å thick, with its lowest 57% of atoms held and Al outermost. In rev-vdW-DF2 it had the lowest surface energy of 26 endings of 5 low-index faces that aren't polar, each in its smallest cell, at chemical potentials midway between those of the film's equilibria with its two neighbouring solids. In rev-vdW-DF2's tests of this slab with Cl, CO and an adatom, a finer k-mesh than the energies' moved an energy of adsorption by up to 0.03 eV (1.9%), a wider cell (where the site was the same) by 0.01 eV (0.7%), and more held layers by 0.05 eV (3.6%), where the percentages are of those energies' mean size. The film is taken to be this form of the crystal, though it may grow in another, or be amorphous.", "method": "Plane-wave PAW DFT in our DFT code. rev-vdW-DF2 made the structures and vibrations, from starts that learned potentials proposed, and r²SCAN+rVV10, optB88-vdW and RPBE are single points on those structures. optB88-vdW is close kin to rev-vdW-DF2, so their agreement shows little, and RPBE has no dispersion, so it binds large fragments too weakly. A star marks what is adsorbed. Each fragment is alone in its cell on a clean face, where a film that grows is crowded and rough. Energies are electronic, with no zero-point energy unless they say so. The slab is Al66Zr18, with its lowest 48 atoms held, in a cell of 1.47 nm² by 25 Å, with a dipole correction. Its k-mesh is 2×2 shifted for structures and 3×3 shifted for energies, which are extrapolated from a Gaussian smearing of 0.2 eV. Each energy had a search for lower electronic states. rev-vdW-DF2's also tested for a magnet, and the other methods have spin only where it found one. Wavenumbers are with the slab held still, so by the reduced mass the stretch of a bond to one of its atoms is too low, by up to about half where that atom is much the lighter. Reactants and products are each at their lowest found, and apart, from runs that aren't among those timed here. Free molecules and solids were relaxed in rev-vdW-DF2 too, in cells and meshes of their own, and each method has one cutoff for them and the slab. Atoms count as bonded within 1.22 times the sum of their covalent radii plus 0.1 Å, and hollows of different stacking aren't told apart.", "search": "The learned potential PET-MAD began 18 scans and 40 guesses with the bonds half made, and refined the lowest, which it also tried at 24 other places. Another learned potential climbed from 32 copies of the lowest tops. DFT tried 3 of the lowest paths, and a lower one may exist. Moves between sites and conformers are taken to be faster than the step. One calculator jumped between all these structures, which is the likely cause of any warning on its trajectory's energy.", "known_errors": ["Against 15 barriers of small molecules on Ru, Rh, Ir and NiAl, derived from measurements (three are those of functionals that match molecular beams, one of them RPBE), the mean absolute error was 0.41 eV (46% of the mean size) in rev-vdW-DF2, 0.50 (55%) in r²SCAN+rVV10, 0.35 (39%) in optB88-vdW and 0.16 (18%) in RPBE. On average rev-vdW-DF2 put the 7 from the gas 0.56 eV (77%) too low, the 5 splittings on the surface 0.29 eV (31%) too low and the 3 recombinations 0.28 eV (22%) too high. In rev-vdW-DF2, 29 differences between them of over 0.2 eV (0.87 on average) were 58% off, and 86% had the right sign. So rev-vdW-DF2 missed our pass mark (0.2 eV and 25%, with differences under 50% off and 85% right in sign). RPBE met it. Trends between faces are barely tested. No measured case had a halogen, a precursor or a large ligand, or was on Mo or a silicide.", "In all 26 whole reactions that were checked against tabulated enthalpies (of metal halides, carbonyls and RuO₄), all four methods put the way from the gaseous precursor to the film too far uphill, by a mean 1.6 to 1.9 eV a molecule (47% to 57% of the mean size). Their spread doesn't show this error, and how it's shared among the steps is unknown.", "A random 162 steps were searched again on PET-MAD alone, about three times as hard and from another seed. In rev-vdW-DF2 its top was over 0.1 eV lower (about 14% of a typical barrier) in 24, and that much higher in 11. Only 10 of the lower ones were converged saddles that lead to the products, and those were at most 0.5 eV lower.", "As a test of the program alone, VASP made r²SCAN+rVV10 single points on the same structures for 1099 steps of smaller fragments without spin. Its barriers differed from our DFT code's by a mean 0.004 eV (0.6% of their mean size), and by at most 0.03."], "outcome": "The top is a saddle that was converged on DFT's forces, with a negative curvature along its mode. DFT relaxations from its two sides gave the structures before and after it. Those could stop at 0.05 eV/Å, so either may be a shelf and no true minimum.", "top_above_the_reactants_eV": {"rev-vdW-DF2": 0.0, "r²SCAN+rVV10": 0.03, "optB88-vdW": 0.0, "RPBE": 0.0, "range": "0.03 eV, of values near zero (0.03 eV without RPBE)"}, "top_above_the_free_molecule_eV": {"rev-vdW-DF2": -1.52, "r²SCAN+rVV10": -1.76, "optB88-vdW": -1.51, "RPBE": -0.78, "range": "0.98 eV, 70% of their mean size (0.25 eV without RPBE)", "signs": "agree"}, "reaction_energy_eV": {"rev-vdW-DF2": -0.02, "r²SCAN+rVV10": 0.1, "optB88-vdW": -0.03, "RPBE": -0.15, "range": "0.25 eV, of values near zero (0.13 eV without RPBE)", "signs": "differ, but only by RPBE's"}, "rates": {"about": "By transition-state theory, at kT/h over the highest in free energy of the top and the two sides, with no tunnelling, diffusion or count of equivalent paths. Where two fragments meet, a constant is per site, and is to be multiplied by both coverages. The adsorbate's atoms vibrate harmonically on a rigid slab, with imaginary modes and those under 50 cm⁻¹ raised to that, which understates the entropy of what is loosely bound.", "°C": [200, 300, 400], "forward": {"rev-vdW-DF2_zero_point_change_to_the_top_eV": -0.01, "rev-vdW-DF2_prefactor_over_the_top_at_300_°C_per_s": "4.5e+12", "log10_rate_constant_per_s": {"rev-vdW-DF2": [12.7, 12.7, 12.7], "r²SCAN+rVV10": [12.4, 12.5, 12.5], "optB88-vdW": [12.7, 12.7, 12.7], "RPBE": [12.8, 12.8, 12.8], "range": [0.4, 0.3, 0.3], "range_without_RPBE": [0.3, 0.2, 0.2]}}, "backward": {"rev-vdW-DF2_zero_point_change_to_the_top_eV": 0.01, "rev-vdW-DF2_prefactor_over_the_top_at_300_°C_per_s": "2.7e+11", "log10_rate_constant_per_s": {"rev-vdW-DF2": [11.1, 11.1, 11.2], "r²SCAN+rVV10": [12.0, 11.9, 11.8], "optB88-vdW": [11.0, 11.1, 11.1], "RPBE": [9.8, 10.1, 10.2], "range": [2.2, 1.8, 1.6], "range_without_RPBE": [1.0, 0.8, 0.7]}}, "from_the_gas": {"about": "Of an ideal gas that is trapped at every collision, and then either leaves or takes this step, on 15 sites a nm².", "collisions_per_site_and_s_at_10_Pa": [9300.0, 8400.0, 7800.0], "log10_chance_per_collision": {"rev-vdW-DF2": [0.0, 0.0, 0.0], "r²SCAN+rVV10": [0.0, 0.0, 0.0], "optB88-vdW": [0.0, 0.0, 0.0], "RPBE": [0.0, -0.1, -0.3], "range": [0.0, 0.1, 0.3], "range_without_RPBE": [0.0, 0.0, 0.0]}}}, "in_rev-vdW-DF2": {"apart": {"Al(CH3)2F*": "Al to 2 Al and 1 Zr; C to 1 Al; F to 1 Al", "Al(CH3)F*": "Al to 4 Al and 1 Zr; F to 1 Al", "CH3*": "C to 1 Al"}, "along_the_path": {"before": {"eV_against_the_top_on_the_structures_mesh": 0.0, "parting_Al1–C6_Å": 2.28, "bonded": "Al to 2 Al and 1 Zr; C to 1 Al; F to 1 Al"}, "top": {"eV_against_the_top_on_the_structures_mesh": 0.0, "parting_Al1–C6_Å": 2.53, "bonded": "Al to 2 Al and 1 Zr; C to 1 Al; F to 1 Al"}, "after": {"eV_against_the_top_on_the_structures_mesh": -0.03, "parting_Al1–C6_Å": 3.09, "bonded": "Al to 3 Al and 1 Zr; C to 1 Al; F to 1 Al"}}, "at_the_top": {"bonds_to_the_slab_Å": {"Al1–Al(s)": [2.69, 2.77], "Al1–Zr(s)": [2.88], "C6–Al(s)": [2.08], "F10–Al(s)": [1.89]}, "own_bonds_Å": {"Al1–C2": 1.96, "Al1–C6": 2.53, "Al1–F10": 1.87}, "bader_charge_e": -1.2, "bader_charges_e": {"Al1": 1.26, "C2": -0.71, "C6": -0.8, "F10": -0.97}, "work_function_eV": {"clean": 4.21, "with_it": 4.19}, "d_band_centre_of_the_bonded_atoms_when_clean_eV": 1.24, "largest_move_of_a_slab_atom_Å": 0.17, "wavenumbers_cm-1": "64i 74 90 107 113 147 166 188 211 222 328 405 429 554 627 640 655 658 1180 1184 1389 1392 1396 1410 2906 2920 2962 2991 3001 3006", "structure_Å": "Al1 0.00 0.00 1.41; C2 -0.65 0.95 3.00; H3 -0.38 2.02 2.97; H4 -1.75 0.90 3.05; H5 -0.25 0.53 3.94; C6 2.40 -0.08 2.22; H7 3.44 -0.44 2.34; H8 1.82 -0.71 2.92; H9 2.38 0.96 2.58; F10 -0.07 -1.83 1.82; Zr(s) -0.16 0.12 -1.46; Al(s) 2.35 -0.35 0.15; Al(s) 0.31 -2.40 0.06"}}, "notes": ["No barrier was sought between the gas and its adsorbed state.", "In r²SCAN+rVV10 the top lies below the reactants or the products, so the barrier is only the rise to the higher of those."], "run_times": ["a search for a fragment's poses with the learned potential PET-MAD (94 atoms): 697 s on 16 vCPUs (Intel Xeon).", "a search for a step's saddles with the learned potential PET-MAD (94 atoms): 780 s on 16 vCPUs (AMD EPYC).", "rev-vdW-DF2 search for a saddle and its ends in our DFT code, with the learned potential PET-MAD choosing the steps, 2 runs (94 atoms): 282 to 447 s each on 16 vCPUs (AMD EPYC, Intel Xeon).", "rev-vdW-DF2 relaxation of a slab in our DFT code (84 atoms): 34 s on 16 vCPUs (Intel Xeon).", "rev-vdW-DF2 single point on a slab in our DFT code, with a search for lower electronic states, 3 runs (84 to 94 atoms): 63 to 272 s each on 16 vCPUs (AMD EPYC, Intel Xeon).", "r²SCAN+rVV10 single point on a slab in our DFT code, with a search for lower electronic states, 2 runs (84 to 94 atoms): 99 to 224 s each on 16 vCPUs (AMD EPYC, Intel Xeon).", "optB88-vdW single point on a slab in our DFT code, with a search for lower electronic states, 2 runs (84 to 94 atoms): 45 to 56 s each on 16 vCPUs (AMD EPYC).", "RPBE single point on a slab in our DFT code, with a search for lower electronic states, 2 runs (84 to 94 atoms): 31 to 82 s each on 16 vCPUs (AMD EPYC, Intel Xeon).", "searches for saddles and their ends with a learned potential, and not DFT (94 atoms): 35 s on one shared H100.", "rev-vdW-DF2 force constants of an adsorbate by finite differences in our DFT code, 2 runs (94 atoms): 355 to 511 s each on 16 vCPUs (AMD EPYC, Intel Xeon)."]}